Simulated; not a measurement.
{"material": "amorphous Zn₇₈W₁₅In₇ oxide", "nominal_atomic_percent": {"In": 3.0, "O": 57.17, "W": 6.42, "Zn": 33.4}, "how_its_cells_were_made": "The learned potential PET-MAD-S 1.6 cooled 6 melts of about 101 atoms (starting temperature 2200 to 2300 K) at 49 to 51 K/ps, with its pressure corrected to DFT's, to 45% of their starting temperature, and then to 300 K in a few ps. VASP, in r²SCAN+rVV10 without spin, then relaxed each glass's atoms and volume at 0 K. Springs kept the hot anions from pairing. So fast a quench leaves more disorder than a real glass has, and the composition may really crystallise or unmix.", "cell": "Number 6 of 6. One cell's values scatter about the glass's.", "atoms_in_the_cell": {"In": 2, "O": 58, "W": 7, "Zn": 34}, "structure": {"method": "A learned potential's quench, last relaxed in r²SCAN+rVV10 by our DFT code.", "cubic_cell_side_angstrom": 10.712, "positions_angstrom": {"In": [[8.92, 8.66, 1.52], [9.27, 1.03, 1.06]], "O": [[0.43, 4.83, 1.81], [1.12, 8.78, 7.77], [8.48, 6.96, 8.02], [7.21, 4.57, 2.88], [1.52, 3.38, 9.46], [3.38, 5.14, 1.07], [8.35, 6.36, 0.94], [8.66, 4.93, 6.1], [7.24, 1.67, 1.86], [2.97, 9.79, 6.1], [2.27, 6.27, 9.26], [6.28, 3.34, 7.79], [4.23, 2.59, 9.98], [5.11, 5.83, 3.84], [8.3, 7.19, 4.37], [9.57, 3.1, 8.11], [3.94, 8.44, 8.22], [1.69, 7.4, 0.83], [10.08, 0.8, 6.1], [4.14, 0.4, 8.21], [0.35, 7.1, 5.12], [6.37, 3.64, 0.31], [3.21, 6.45, 6.17], [1.68, 0.83, 7.63], [10.13, 5.08, 9.87], [10.27, 3.82, 4.22], [0.5, 9.65, 4.26], [2.21, 4.13, 3.83], [6.47, 0.32, 6.58], [1.68, 2.37, 1.62], [5.34, 0.23, 4.03], [4.59, 2.46, 2.05], [3.34, 3.54, 7.14], [2.62, 10.11, 2.32], [5.75, 6.25, 6.61], [10.34, 7.69, 2.69], [8.62, 9.91, 3.78], [10.59, 10.11, 1.35], [9.3, 3.12, 0.53], [2.2, 10.0, 9.82], [9.91, 8.01, 10.23], [7.93, 10.18, 0.61], [6.71, 1.26, 9.78], [4.17, 8.09, 0.5], [4.84, 5.96, 9.67], [9.26, 8.79, 6.18], [5.08, 0.13, 0.81], [10.47, 1.39, 9.97], [4.98, 3.22, 4.96], [10.31, 1.76, 2.85], [0.7, 5.45, 7.13], [3.12, 7.69, 3.77], [9.03, 10.28, 8.36], [6.8, 8.28, 2.22], [2.22, 1.46, 4.34], [6.59, 8.41, 9.53], [5.52, 8.42, 5.1], [7.92, 2.33, 5.14]], "W": [[5.93, 1.82, 0.69], [2.81, 9.8, 8.0], [10.42, 3.24, 9.7], [4.33, 7.05, 4.88], [3.29, 6.55, 10.71], [9.85, 8.37, 4.51], [0.85, 3.49, 2.86]], "Zn": [[8.33, 4.03, 4.29], [1.53, 7.23, 6.73], [5.8, 1.43, 8.07], [3.38, 9.98, 0.59], [8.03, 7.11, 9.9], [5.33, 3.94, 3.17], [2.22, 4.77, 8.05], [10.61, 5.22, 5.4], [3.14, 3.2, 0.72], [2.95, 2.09, 8.52], [1.67, 8.32, 2.65], [5.41, 4.13, 9.4], [3.02, 2.95, 5.27], [9.3, 1.12, 4.37], [4.85, 10.14, 5.81], [3.72, 0.83, 3.15], [7.51, 10.16, 9.44], [9.7, 5.52, 7.96], [9.84, 8.49, 8.18], [1.29, 0.31, 5.62], [6.16, 1.68, 4.98], [5.12, 4.39, 6.55], [5.5, 7.27, 8.31], [8.35, 10.56, 6.53], [7.21, 6.51, 2.83], [5.97, 8.95, 0.62], [8.01, 3.23, 6.9], [8.0, 4.44, 1.06], [0.72, 9.13, 10.61], [10.57, 6.37, 0.66], [6.67, 9.59, 3.62], [7.63, 6.62, 6.18], [0.99, 0.35, 2.7], [10.53, 0.75, 8.05]]}}, "density": {"method": "The volume that VASP's r²SCAN+rVV10 gave after the learned potential's quench.", "known_error": "It was 4% from the measured density (root mean square) in 45 oxide glasses and dense films.", "g_per_cm3": 6.31}, "thermal_conductivity": {"method": "Calculated by the harmonic theory of Allen and Feldman, in r²SCAN+rVV10 without spin, by our plane-wave PAW DFT code. That relaxed the cell's atoms again at its volume, to 0.003 eV/Å, and found its force constants by perturbation theory, at 500 eV and Γ. They were interpolated to 4×4×4 wavevectors, with the long-ranged forces of the Born charges. A mode's diffusivity sums its couplings to the others by the heat flux, and we gave that sum's delta function a Gaussian's standard deviation of 0.92 meV, which is four spacings of the lower half of the modes. The modes have Bose–Einstein statistics, and the structure is frozen at every temperature. Anharmonicity, the long free paths of sound waves, any electrons' heat and a film's interfaces are left out.", "known_error": "It usually reads low, and it failed its check on films. For about 55 bulk oxide glasses at room temperature, it gave a median 0.8 of the measured value, and 0.65 to 1.1 for eight in ten. About a quarter of those were measured as diffusivities, which we multiplied by our own heat capacities. For 19 oxide and nitride films the median was 0.8 too, but that range was 0.5 to 1.6, and it predicted the changes between one laboratory's films no better than assuming none. In–Zn and In–Ga–Zn oxides read 0.45 to 0.75, and no oxide of Hf or Zr could be checked. Other temperatures are nearly unchecked, and the cold values can be much lower still, as Si₃N₄'s was at 100 K.", "cautions": ["Some of these results are doubtful; see the notes after them."], "at_300_k_w_per_m_k": 0.744, "along_x_y_and_z_at_300_k_w_per_m_k": [0.714, 0.757, 0.763], "by_temperature_w_per_m_k": {"100 K": 0.437, "150 K": 0.562, "200 K": 0.646, "250 K": 0.704, "300 K": 0.744, "400 K": 0.794, "500 K": 0.821, "600 K": 0.837}, "notes_on_the_results": {"cautions": ["In this cell, some interpolated modes away from Γ are imaginary, and are left out."]}}, "dielectric_response": {"method": "Perturbation theory in r²SCAN+rVV10 by our DFT code, on a shifted 2×2×2 mesh, with the ions' part from the harmonic modes at Γ. One soft mode can dominate that part in a cell.", "known_error": "These weren't themselves checked against measurements. In 356 oxide cells both constants were a median 2% above those of a method in VASP, whose static constant erred by about 25% against measured oxides. That one was 1.6 to 1.8 times too high for five of nine films with much La or Zr, and only 0.4 to 0.6 of the four highest measured constants, those of Nb₂O₅, SrTa₂O₆, LaLuO₃ and a bismuth borate.", "electronic_dielectric_constant": 4.3, "static_dielectric_constant": 17.6, "mean_born_charges_e": {"In": 3.35, "O": -2.13, "W": 5.88, "Zn": 2.23}}, "run_times": ["r²SCAN+rVV10 relaxation, perturbation theory with a field and Allen–Feldman sums in our DFT code (101 atoms): 649 s on 16 vCPUs (AMD EPYC)."]}